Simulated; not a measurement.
{"formula": "TaNbMn2", "space_group": "P4/mmm", "property": "phonon-limited electrical resistivity", "method": {"name": "Harmonic phonons and their coupling to the electrons by linear response in PBEsol, with spin–orbit coupling, and then the Boltzmann equation, whose result our own script scales to the converged plasma energy", "program": "dft", "known_error": "In our tests on 16 heavy metals it gave 0.6 to 1.3 times the measured resistivities, and typically 0.85 times."}, "notes": ["Ta and Nb are ordered here on sites with like surroundings, over which a real sample may mix them at random. The resistivity is the ordered model's. Scattering by disorder is left out, and can far outweigh the phonons', so the disordered alloy's may be many times higher.", "The mesh of phonons stands for a supercell 12 Å wide. The electrons' smearing of 0.4 eV, with which the phonons were calculated, can hide a weak charge-density wave. For the sums over the Fermi surface, the phonons and their coupling were interpolated onto a much denser mesh.", "The resistivity that is given without an axis is the inverse of the conductivity's mean over directions, the mean free path is a mean too, and the plasma energy a root mean square.", "The mean free path isn't scaled to the converged plasma energy, and its convergence with the mesh for the Fermi surface wasn't checked. With an eighth of the points on the mesh for the Fermi surface, the resistivity comes out within 1%, and the wire's differs by under 1%. The full mesh's density of states is within 3% of the converged one. The phonons' own mesh wasn't refined.", "In our tests on 19 superconductors, which were without spin–orbit coupling, λ in PBEsol missed the value inferred from experiment by a factor of 1.4 on average.", "It's in PBEsol since we don't run r²SCAN's linear response with spin–orbit coupling."], "caution": "Some of these results are doubtful; see the notes after them.", "structure": {"cell": {"a": 3.047, "c": 6.098}, "sites": [["Ta", "1a", 0, 0, 0], ["Nb", "1b", 0, 0, 0.5], ["Mn", "2h", 0.5, 0.5, 0.2495]], "relaxed_in": "r²SCAN", "starting_structure": "a calculated one from the Alexandria database"}, "values": {"resistivity_300K_microohm_cm": 5.8, "resistivity_by_axis_300K_microohm_cm": {"a": 5.8, "c": 5.9}, "resistivity_rise_300K_percent_per_K": 0.39, "resistivity_77K_microohm_cm": 0.58, "resistivity_of_8nm_wire_along_best_of_three_axes_300K_microohm_cm": 24, "current_weighted_mean_free_path_300K_nm": 31, "drude_lifetime_300K_fs": 41, "electronic_thermal_conductivity_by_wiedemann_franz_300K_W_per_m_K": 130, "plasma_energy_eV": 4.5, "plasma_energy_by_axis_eV": {"a": 4.5, "c": 4.5}, "root_mean_square_fermi_speed_1e6_m_per_s": 0.62, "states_of_both_spins_at_fermi_level_per_eV_per_atom": 0.29, "electron_phonon_coupling_lambda": 0.14, "transport_electron_phonon_coupling": 0.12, "phonon_energy_below_which_half_of_the_transport_coupling_lies_meV": 29, "phonon_energy_below_which_half_of_the_resistivity_at_77K_lies_meV": 18}, "ground_state": {"method": "r²SCAN", "program": "dft", "energy_above_hull_meV_per_atom": 32, "magnetic_order": "none"}, "notes_on_the_results": {"notes": ["The values aren't for the structure given, but for the one to which it relaxes again in PBEsol without spin–orbit coupling, where its volume is 2.1% smaller.", "In μΩ cm, the resistivity is 1207 times the transport coupling, λ_tr, over the square of the plasma energy in eV, times 0.91 for how fully 300 K excites the phonons, and times 0.88 for the rest: the current favours the states that scatter least, and the bands change within kT of the Fermi level. The rise with temperature and the value at 77 K are by Ziman's formula, which at 77 K lay 10 to 80% above the full Boltzmann equation in our tests.", "The wire is a square one along a, the best of three directions at right angles, whose walls scatter every electron diffusely. Wires in other directions may differ: in our two tests on cubic metals, they gave up to 7% more in NiAl, and about twice as much in ReO₃."]}, "run_times": {"this_property": ["PBEsol single point (4 atoms, 192 k-points): 5 s on 4 vCPUs (Intel Xeon).", "PBEsol relaxation, 2 runs (4 atoms): 11 s (648 k-points, 6 steps) and 18 s (3,872 k-points, 4 steps) on 4 vCPUs (Intel Xeon).", "PBEsol+SOC DFPT electron–phonon coupling with its ground state, Boltzmann resistivity and Eliashberg equations (4 atoms, 864 k-points, 32-point q-mesh, 10,976-point fine k- and q-mesh): 18 min on 60 vCPUs (Intel Xeon).", "Together these used 18 vCPU-hours."]}}